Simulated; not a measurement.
{"series": "Mn adatoms on metals' bcc (211) faces", "what_changes": "the substrate's metal", "about": "These values are gathered from the members' own records, and the series may have further members that aren't given here. A pair of members is compared in the methods that have both. The methods disagree on it if two put it in opposite orders, each by more than any stated margin, and it's otherwise too close to tell if one is within that margin. Signs are counted likewise. A percentage is null where the mean size is within the margin. Agreement between methods doesn't show that they're right.", "quantities": [{"quantity": "barrier for hopping, in the easiest direction, in eV", "methods_and_checks": ["Plane-wave PAW in the DFT code. Sites and paths were searched on a learned potential that was corrected to each member's first method, and were converged in every semilocal one, while any hybrid's values are single points. A barrier for hopping is the highest saddle on the lowest route that was found from the adatom's lowest site to a copy of it, less that site's energy. On flat faces, mostly of metals, r²SCAN+rVV10's barriers have a median error of 26% against 87 measurements, which misses our mark of 20%."], "members": [{"member": "Mo(211)", "note": "Its own record lists a doubt.", "r²SCAN+rVV10": 0.329, "PBEsol": 0.386, "RPBE": 0.327}, {"member": "W(211)", "note": "Its own record lists a doubt.", "PBEsol": 0.469, "r²SCAN+rVV10": 0.388, "RPBE": 0.393}], "agreement": {"margin": 0.02, "all methods": {"on_each_member's_sign": {"agree": 2, "disagree": 0}, "on_each_pair's_order": {"agree": 1, "disagree": 0}}, "PBEsol against r²SCAN+rVV10": {"on_each_member's_sign": {"agree": 2, "disagree": 0}, "on_each_pair's_order": {"agree": 1, "disagree": 0}, "mean_difference": 0.069, "mean_absolute_difference_as_percent_of_the_mean_size": 19.2, "mean_absolute_difference_in_changes_between_members_as_percent_of_their_mean_size": 40.7}, "RPBE against r²SCAN+rVV10": {"on_each_member's_sign": {"agree": 2, "disagree": 0}, "on_each_pair's_order": {"agree": 1, "disagree": 0}, "mean_difference": 0.0015, "mean_absolute_difference_as_percent_of_the_mean_size": 1.0, "mean_absolute_difference_in_changes_between_members_as_percent_of_their_mean_size": 11.9}}}, {"quantity": "barrier for hopping, in any other direction, in eV", "methods_and_checks": ["Plane-wave PAW in the DFT code. Sites and paths were searched on a learned potential that was corrected to each member's first method, and were converged in every semilocal one, while any hybrid's values are single points. A barrier for hopping is the highest saddle on the lowest route that was found from the adatom's lowest site to a copy of it, less that site's energy. On flat faces, mostly of metals, r²SCAN+rVV10's barriers have a median error of 26% against 87 measurements, which misses our mark of 20%."], "members": [{"member": "Mo(211)", "note": "Its own record lists a doubt.", "r²SCAN+rVV10": 1.438, "PBEsol": 1.592}, {"member": "W(211)", "note": "Its own record lists a doubt.", "PBEsol": 1.576, "r²SCAN+rVV10": 1.362, "RPBE": 1.253}], "agreement": {"margin": 0.02, "all methods": {"on_each_member's_sign": {"agree": 2, "disagree": 0}, "on_each_pair's_order": {"agree": 0, "disagree": 0, "too_close_to_tell": 1}}, "PBEsol against r²SCAN+rVV10": {"on_each_member's_sign": {"agree": 2, "disagree": 0}, "on_each_pair's_order": {"agree": 0, "disagree": 0, "too_close_to_tell": 1}, "mean_difference": 0.184, "mean_absolute_difference_as_percent_of_the_mean_size": 13.1, "mean_absolute_difference_in_changes_between_members_as_percent_of_their_mean_size": 78.9}}}, {"quantity": "barrier for exchange with a surface atom, in eV", "methods_and_checks": ["Plane-wave PAW in the DFT code. Sites and paths were searched on a learned potential that was corrected to each member's first method, and were converged in every semilocal one, while any hybrid's values are single points. In an exchange the adatom takes a surface atom's place, and that atom becomes the adatom. On flat faces, mostly of metals, r²SCAN+rVV10's barriers have a median error of 26% against 87 measurements, which misses our mark of 20%."], "members": [{"member": "Mo(211)", "note": "Its own record lists a doubt.", "r²SCAN+rVV10": 1.734, "PBEsol": 1.386, "RPBE": 1.444}, {"member": "W(211)", "note": "Its own record lists a doubt.", "PBEsol": 1.915, "r²SCAN+rVV10": 2.353, "RPBE": 1.981}], "agreement": {"margin": 0.02, "all methods": {"on_each_member's_sign": {"agree": 2, "disagree": 0}, "on_each_pair's_order": {"agree": 1, "disagree": 0}}, "PBEsol against r²SCAN+rVV10": {"on_each_member's_sign": {"agree": 2, "disagree": 0}, "on_each_pair's_order": {"agree": 1, "disagree": 0}, "mean_difference": -0.393, "mean_absolute_difference_as_percent_of_the_mean_size": 19.2, "mean_absolute_difference_in_changes_between_members_as_percent_of_their_mean_size": 14.5}, "RPBE against r²SCAN+rVV10": {"on_each_member's_sign": {"agree": 2, "disagree": 0}, "on_each_pair's_order": {"agree": 1, "disagree": 0}, "mean_difference": -0.331, "mean_absolute_difference_as_percent_of_the_mean_size": 16.2, "mean_absolute_difference_in_changes_between_members_as_percent_of_their_mean_size": 13.2}}}, {"quantity": "adsorption energy, in eV", "methods_and_checks": ["Plane-wave PAW in the DFT code. Sites and paths were searched on a learned potential that was corrected to each member's first method, and were converged in every semilocal one, while any hybrid's values are single points. An adsorption energy is from the clean slab and the free atom, and is negative where the atom binds. Against 26 measured adsorption energies of metal atoms, nearly all on metals, r²SCAN+rVV10's median error is 26% (0.53 eV; always guessing the measured median gives 15%), and it binds too strongly in 21. That misses our mark of 10%."], "members": [{"member": "Mo(211)", "note": "Its own record lists a doubt.", "r²SCAN+rVV10": -3.721, "PBEsol": -4.155, "RPBE": -3.185}, {"member": "W(211)", "note": "Its own record lists a doubt.", "PBEsol": -4.421, "r²SCAN+rVV10": -3.976, "RPBE": -3.438}], "agreement": {"margin": 0.02, "all methods": {"on_each_member's_sign": {"agree": 2, "disagree": 0}, "on_each_pair's_order": {"agree": 1, "disagree": 0}}, "PBEsol against r²SCAN+rVV10": {"on_each_member's_sign": {"agree": 2, "disagree": 0}, "on_each_pair's_order": {"agree": 1, "disagree": 0}, "mean_difference": -0.44, "mean_absolute_difference_as_percent_of_the_mean_size": 11.4, "mean_absolute_difference_in_changes_between_members_as_percent_of_their_mean_size": 4.3}, "RPBE against r²SCAN+rVV10": {"on_each_member's_sign": {"agree": 2, "disagree": 0}, "on_each_pair's_order": {"agree": 1, "disagree": 0}, "mean_difference": 0.537, "mean_absolute_difference_as_percent_of_the_mean_size": 14.0, "mean_absolute_difference_in_changes_between_members_as_percent_of_their_mean_size": 0.8}}}]}